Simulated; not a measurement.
{"formula": "RbHo2Cu3S5", "space_group": "Cmcm", "property": "effective masses", "method": {"name": "r²SCAN without spin–orbit coupling or phonons, as the bare bands' conductivity masses, averaged over each edge's carriers at 300 K", "program": "Our DFT code and BoltzTraP2 26.3.1", "known_error": "We have no test with 4f electrons in the core, and in our tests against HSE06 with spin–orbit coupling, r²SCAN's mean masses were 8% off for the electrons of 12 semiconductors and 13% off for the holes of nine, which were mostly too light."}, "notes": ["A carrier's mass is the harmonic mean over directions.", "The distance to the next band is the least at one k-point, among the states within 0.1 eV of the edge.", "Real 4f levels, which are left out, can lie within the gap, and then take the place of a band edge.", "Coordinates of k are in the reciprocal axes of the conventional cell.", "The remaining notes are on the crystal's structure and ground state.", "Ho is calculated as trivalent, with its 4f electrons held in the core, so their moment and levels are left out. Its PAW file is pslibrary's, regenerated with an added f projector that was set by agreement with VASP.", "r²SCAN puts Cu's and Ag's filled d levels too high, so such a compound's gap is typically 0.6 to 1.1 eV too narrow, and can close."], "structure": {"cell": {"a": 3.922, "b": 13.843, "c": 16.447}, "sites": [["Rb", "4c", 0, 0.0653, 0.25], ["Ho", "8f", 0, 0.1928, 0.5932], ["Cu", "4c", 0, 0.3459, 0.25], ["Cu", "8f", 0, 0.4174, 0.5368], ["S", "4c", 0, 0.7624, 0.25], ["S", "8f", 0, 0.167, 0.0688], ["S", "8f", 0, 0.4382, 0.1136]], "relaxed_in": "r²SCAN", "starting_structure": "a measured one from the Crystallography Open Database"}, "values": {"electron_mass_mₑ": 0.68, "electron_masses_by_direction_mₑ": {"along a": 0.3, "along c": 1.8, "along b": 1.8}, "electron_density_of_states_mass_mₑ": 0.91, "effective_density_of_conduction_states_at_300_K_per_cm3": 2.2e+19, "conduction_bottom_at": "zone-boundary point k = (0, 1, 0)", "distance_to_the_next_conduction_band_eV": 0.0, "hole_mass_mₑ": 1.3, "hole_masses_by_direction_mₑ": {"along a": 0.84, "along c": 1.4, "along b": 2.9}, "hole_density_of_states_mass_mₑ": 1.5, "effective_density_of_valence_states_at_300_K_per_cm3": 4.7e+19, "valence_top_at": "Γ", "distance_to_the_next_valence_band_eV": 0.0}, "ground_state": {"method": "r²SCAN", "program": "our DFT code", "energy_above_hull_meV_per_atom": 0, "magnetic_order_without_4f_moments": "none"}, "run_times": {"this_property": ["Our DFT code, r²SCAN single point with band energies, 6 runs (22 atoms, 24 k-points): from 13 s (bands at 26 k-points) to 43 s (bands at 195 k-points) on 16 vCPUs (AMD EPYC), summing to 3.0 min.", "Our DFT code, r²SCAN single point with band energies (22 atoms, 24 k-points, bands at 1 k-point): 16 s on 4 vCPUs (AMD EPYC).", "BoltzTraP2, band interpolation and Boltzmann transport (22 atoms, 14 bands, 486 irreducible k-points): 29 s on 4 vCPUs (Intel Xeon).", "Together these used 51 vCPU-minutes."]}}